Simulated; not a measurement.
{"property": "capture of carriers at a defect's level", "host": "Hf₀.₅Zr₀.₅O₂ in hafnia's polar orthorhombic form, with Hf and Zr in alternate (001) planes", "formula": "HfZrO4", "space_group": "Pc", "defect": "La on a site of Zr next to Ta on a site of Hf", "symbol": "La_Zr–Ta_Hf", "level": "(0/-1)", "series": ["Capture at the levels of La_Zr–Ta_Hf in Hf₀.₅Zr₀.₅O₂ in hafnia's polar orthorhombic form, with Hf and Zr in alternate (001) planes", "Capture at the (0/-1) level of La_Zr in Hf₀.₅Zr₀.₅O₂ in hafnia's polar orthorhombic form, with Hf and Zr in alternate (001) planes, alone and with a neighbouring defect", "Capture at the (0/-1) level of Ta_Hf in Hf₀.₅Zr₀.₅O₂ in hafnia's polar orthorhombic form, with Hf and Zr in alternate (001) planes, alone and with a neighbouring defect"], "method": "Every value is calculated by DFT, and not measured, in our plane-wave PAW DFT code. Each is under its method's name: the screened hybrid HSE06; DD-r²SCAN, which is r²SCAN with a share of 1/ε∞ = 0.205 of unscreened exact exchange; the middle-range hybrid HISS; or plain r²SCAN, whose gap is too narrow. The cell has 144 sites, on r²SCAN's lattice, with one mean-value k-point and smooth cutoffs centred on 510 eV (HSE06 and HISS) and 540 eV (DD-r²SCAN and r²SCAN). Each charge's start came from a search of many sites, shapes and spins in r²SCAN and HSE06, on an earlier build. HSE06 relaxed those starts. To find two states that a downhill path joins, one charge's structure is then given the other charge and relaxed. Each method relaxed both states at those spins, and followed each along the line through the minima, with closed shells kept unpolarised. Lower electronic states were searched for at both minima's structures, and not at the other points. The points take a looser SCF tolerance than the default, which moved a test's energy by under 0.2 meV. Where the carrier leaves its orbital on the defect, the difference of the two curves is extended as a straight line. Levels have Kumagai and Oba's correction (Phys. Rev. B 89, 195205), and count from that method's own band edges. The ions beyond the cell are added, as a second vibration that a point charge displaces, to the relaxation energies, Huang–Rhys factors, light, barriers and cross-sections. Cross-sections follow Alkauskas, Yan and Van de Walle (Phys. Rev. B 90, 075202), on each method's anharmonic curves. All take HSE06's electron–phonon coupling with the bands within 26 meV of the edge, uncorrected for the cell's charge, and a point charge's Sommerfeld factor at HSE06's harmonic mean mass. That analysis is by our own code. There is no spin–orbit coupling, dispersion term, vibrational entropy or narrowing of the gap by vibrations.", "lab_check": {"result": "This kind missed most of the marks that were set before it was compared with measurements. Only its levels passed. The figures are HSE06's, mostly for Si, Ge and GaN, and no gate oxide or silicon nitride was checked.", "levels": "Passed in HSE06 and DD-r²SCAN, and missed in the other two. 55 of 57 were found, and missed by 0.13 eV on average (10% of the gap), and by up to 0.67. DD-r²SCAN's missed by 0.13, HISS's by 0.18 and r²SCAN's by 0.28. Differences within a host missed by 0.14 eV, which is 90% of their mean size, though those over 0.2 eV had the right sign in 93% of pairs. The only three in oxides (Ga₂O₃ and ZnO) were all about 0.4 eV too shallow (34 to 71% of their depth). HSE06's gaps of GaN and AlN are 8% too narrow, and the other hybrids' 5 to 16% too wide. Oxides' gaps may be further off.", "relaxation_energies": "Missed. 20 were too large by 0.17 eV on average (53% of the measured mean), as an offset and not a factor, and the other hybrids' were larger still. In GaN about 0.07 eV of that comes from how the measured ones are defined. Changes within a host were good to 28%, and those over 0.1 eV had the right sign in 96% of pairs. Ten phonon energies were 37% too low, largely as they leave out the ions beyond the cell.", "light": "Missed. All 16 energies were too low, by 0.45 eV on average (17%; DD-r²SCAN's missed by 12% and HISS's by 11%) and by up to 1.3 in ZnO, though changes over 0.2 eV within a host all had the right sign. Ten widths in GaN were within 11% on average, but their order was unreliable.", "cross_sections": "Missed badly. 30 of 44 got a value. The 16 that release under three times their relaxation energy were off by a median factor of 10, and by up to 10⁵. The other 14 were off by a median factor of about 6,000, and by up to 10¹⁰ or more, nearly all too low, as were all 7 at attractive centres.", "barriers": "Missed. The cross-sections' own had a value for only 11, which missed by 0.02 eV on average, or as much as their size. Of the 16 classical barriers on the curves, 8 were under 0.1 eV, and the rest were 0.12 to 2.3 eV. So a high barrier or a small cross-section here doesn't show that the real capture is slow."}, "known_error": "A random sample, of 69 levels of 25 defects, was repeated in HSE06 in a cell about twice as large, at one k-point. In gaps over 2 eV the levels moved by 0.3% of the gap on average, the relaxation energies by 1.5% of their mean and the barriers by 5% of theirs. In narrower gaps those were 1.3%, 7% and 27%, the last mostly in a few cases. Cross-sections typically moved under twofold, but at worst by over 10⁵ (in Ge). By the later, fuller set of those repeats, about one in nine distances between the minima, and one in seven Huang–Rhys factors, moved by 10% or more. Searching 26 crossings in all coordinates changed their barriers by about 20% of their mean, and lowered 5 by over 0.1 eV. In a small cell, VASP's HSE06 repeated 172 sums of the two relaxation energies to 0.3% of their mean in the wider gaps, and to 0.5% in the narrower. In one more it ended in another electronic state, and was 55% higher. A barrier that rests on an extended curve is rough. Searching 61 defects again, with three times the random moves, found a lower state at 7 of their 183 stable charges (4%).", "definitions": "Q is the mass-weighted distance along the straight line from the higher charge's minimum (x = 0) to the lower's (x = 1). A charge's relaxation energy is its energy at the other's structure above its own minimum. Its phonon energy is from the cell's curvature along Q about that minimum, and its Huang–Rhys factor counts the phonons in its relaxation. A barrier on the curves is the least classical energy at which the two states meet, with the carrier at its band's edge. Tunnelling or a crossing off the line can make a real activation energy far lower, and a repulsive centre's field adds to it. Marcus's is (released − λ)²/4λ, for the mean relaxation energy λ, where the two are within twofold. A capture is inverted if it releases more than the final charge's relaxation energy. Light's energies are vertical ones, between the level and that band's edge. They're given where they lie in the gap and both charges keep the carrier on the defect, and don't show that it glows. A width is at half height, for a Gaussian. It takes one vibration along the line for all those in the cell, and so is narrower than they would give wherever soft and stiff ones both take part. A cross-section is for direct capture by many phonons alone, into one final structure, and is the coefficient over √(3kT/m), with the density-of-states mass. It leaves out capture through excited or hydrogen-like states, other vibrations, Auger capture and light, so a real one can be far larger. The carrier is taken to be in its band, though many oxides trap holes by themselves. A host's atom between the sites, with an empty site beside it, has sometimes just swung aside by about 1 Å, with its bonds whole. A small v is a vacancy.", "notes_with_values_in_HSE06_unless_they_name_another_method": ["In this host HSE06 traps a hole with no defect, about 0.35 eV from its band's edge. So a defect binds one only by as much as its level is deeper than that."], "band_gap_eV": {"HSE06": 5.62, "DD-r²SCAN": 6.33, "HISS": 6.49, "r²SCAN": 4.47}, "level_above_valence_band_eV": {"HSE06": 4.8, "DD-r²SCAN": 5.13, "HISS": 5.33, "r²SCAN": 4.06}, "distance_between_the_minima_u½Å": {"HSE06": 1.61, "DD-r²SCAN": 1.62, "HISS": 1.59, "r²SCAN": 1.5}, "longest_move_of_an_atom_Å": {"HSE06": 0.11, "DD-r²SCAN": 0.11, "HISS": 0.11, "r²SCAN": 0.09}, "part_of_each_relaxation_energy_from_ions_beyond_the_cell_eV": 0.29, "states": [{"charge": 0, "net_spin_μB": 0, "structure_in_HSE06": "One La lies on a 7-fold site of Zr, with 8 O at 2.25 to 2.90 Å. One Ta lies on a 7-fold site of Hf, with 7 O at 1.92 to 2.29 Å. Those two atoms are 3.75 Å apart.", "relaxation_energy_eV": {"HSE06": 0.93, "DD-r²SCAN": 0.97, "HISS": 1.02, "r²SCAN": 0.81}, "phonon_energy_meV": {"HSE06": 47, "DD-r²SCAN": 48, "HISS": 51, "r²SCAN": 45}, "Huang_Rhys_factor": {"HSE06": 17.0, "DD-r²SCAN": 18.0, "HISS": 18.0, "r²SCAN": 15.0}}, {"charge": -1, "net_spin_μB": 1, "structure_in_HSE06": "One La lies on a 7-fold site of Zr, with 8 O at 2.25 to 2.93 Å. One Ta lies on a 7-fold site of Hf, with 7 O at 1.93 to 2.30 Å. Those two atoms are 3.74 Å apart.", "relaxation_is_a_rough_one_from_an_extended_curve_in": "r²SCAN", "relaxation_energy_eV": {"HSE06": 0.86, "DD-r²SCAN": 0.92, "HISS": 1.0, "r²SCAN": 0.68}, "phonon_energy_meV": {"HSE06": 44, "DD-r²SCAN": 46, "HISS": 49, "r²SCAN": 41}, "Huang_Rhys_factor": {"HSE06": 16.0, "DD-r²SCAN": 17.0, "HISS": 18.0, "r²SCAN": 13.0}}], "electron_capture": {"reaction": "La_Zr–Ta_Hf(0) + e⁻ → La_Zr–Ta_Hf(-1)", "centre": "neutral", "energy_released_eV": {"HSE06": 0.82, "DD-r²SCAN": 1.2, "HISS": 1.17, "r²SCAN": 0.41}, "barrier_rests_on_an_extended_curve_in": "DD-r²SCAN, HISS and r²SCAN", "barrier_on_the_curves_eV": {"HSE06": 0.0, "DD-r²SCAN": 0.02, "HISS": 0.01, "r²SCAN": 0.03}, "Marcus's_barrier_eV": {"HSE06": 0.0, "DD-r²SCAN": 0.02, "HISS": 0.01, "r²SCAN": 0.04}, "emitted_light_eV": {"DD-r²SCAN": 0.28, "HISS": 0.17}, "absorbed_light_that_frees_the_carrier_eV": {"HSE06": 1.74, "DD-r²SCAN": 2.17, "HISS": 2.19, "r²SCAN": 1.22}, "direct_multiphonon_cross_section_at_300_K_cm²": {"HSE06": 1.1e-14, "DD-r²SCAN": 6.9e-15, "HISS": 8.9e-15, "r²SCAN": 3.7e-15}, "its_range_among_the_hybrids_in_decades": 0.2, "in_HSE06": {"coupling_eV_per_u½Å": 0.038, "coupling_taken_at": "La_Zr–Ta_Hf(-1)", "Sommerfeld_factor_at_300_K": 1.0, "coefficient_at_300_K_cm³_per_s": 9.9e-08, "cross_section_cm²": {"150 K": 1.8e-14, "450 K": 8.3e-15}, "its_activation_energy_near_300_K_eV": -0.02}}, "hole_capture": {"reaction": "La_Zr–Ta_Hf(-1) + h⁺ → La_Zr–Ta_Hf(0)", "centre": "attractive", "energy_released_eV": {"HSE06": 4.8, "DD-r²SCAN": 5.13, "HISS": 5.33, "r²SCAN": 4.06}, "barrier_on_the_curves_eV": {"HSE06": "over 2.5", "DD-r²SCAN": "over 2.5", "HISS": "over 2.5", "r²SCAN": "over 2.5"}, "Marcus's_barrier_eV": {"HSE06": "over 2.5", "DD-r²SCAN": "over 2.5", "HISS": "over 2.5", "r²SCAN": "over 2.5"}, "emitted_light_eV": {"HSE06": 3.87, "DD-r²SCAN": 4.16, "HISS": 4.3, "r²SCAN": 3.25}, "its_width_at_0_K_eV": {"HSE06": 0.54, "DD-r²SCAN": 0.55, "HISS": 0.57, "r²SCAN": 0.51}, "absorbed_light_that_frees_the_carrier_eV": {"DD-r²SCAN": 6.05, "HISS": 6.33}, "doubts_on_the_cross_section": "In HSE06 the capture releases over three times its relaxation energy, where one vibration gives far too little, and other routes usually take over. An attractive centre often captures much faster through its hydrogen-like states.", "direct_multiphonon_cross_section_at_300_K_cm²": {"HSE06": "under 1e-24", "DD-r²SCAN": "under 1e-24", "HISS": "under 1e-24", "r²SCAN": "under 1e-24"}, "in_HSE06": {"coupling_eV_per_u½Å": 0.01, "coupling_taken_at": "La_Zr–Ta_Hf(0)", "Sommerfeld_factor_at_300_K": 9.0}}, "agreement_between_methods": {"the_level_lies": {"in the gap's upper half": "HSE06, DD-r²SCAN, HISS and r²SCAN"}, "the_lower_barrier_on_the_curves_is": {"the electron's": "HSE06, DD-r²SCAN, HISS and r²SCAN"}, "the_electron's_capture_is": {"not inverted": "HSE06 and r²SCAN", "inverted": "DD-r²SCAN and HISS"}, "the_hole's_capture_is": {"inverted": "HSE06, DD-r²SCAN, HISS and r²SCAN"}, "range_of_λ_among_the_hybrids_as_percent_of_its_mean": 13}, "atoms_in_HSE06": {"orbital_that_takes_the_carrier": "By Löwdin's projections at x = 0.5 and one k-point, which can make like atoms differ, it has 68% on Ta1 (mostly d), and 2% on the half of the atoms that is furthest from the defect.", "bonds_and_near_distances_that_change_most_Å_from_0_to_-1": ["Zr2–O4 2.421 → 2.292", "O2–Ta1 1.922 → 2.049", "Zr1–O2 2.274 → 2.150", "O2–Hf1 2.261 → 2.170", "O4–Ta1 2.053 → 2.142", "O3–Hf2 2.350 → 2.286"], "columns": "atom | place at x = 0, in Å from the defect's middle | move to x = 1, in Å | moments at x = 0 and 1, in μB | Bader charges likewise", "nearest_atoms": ["La1 | -0.13 1.32 1.32 | 0.00 0.00 -0.01 | 0.00 0.00 | 2.20 2.19", "Ta1 | 0.13 -1.32 -1.32 | 0.02 -0.01 0.03 | 0.00 0.70 | 3.09 2.67", "O1 | 0.68 -0.54 0.34 | -0.01 -0.03 0.06 | 0.00 0.01 | -1.31 -1.33", "O2 | -0.74 0.27 -1.95 | -0.03 0.08 -0.05 | 0.00 0.03 | -1.32 -1.36", "O3 | 1.10 -2.60 -2.52 | 0.05 -0.03 -0.03 | 0.00 0.02 | -1.35 -1.38", "O4 | -1.20 -2.29 -0.09 | -0.09 0.00 0.06 | 0.00 0.03 | -1.36 -1.38", "O5 | 1.82 -0.30 -1.99 | 0.00 0.06 -0.07 | 0.00 0.02 | -1.36 -1.37", "O6 | -1.46 -2.25 -2.54 | -0.01 -0.02 -0.01 | 0.00 0.01 | -1.37 -1.38", "O7 | 1.38 -2.76 -0.04 | -0.02 -0.06 0.03 | 0.00 0.02 | -1.37 -1.37", "O8 | 1.28 2.55 2.66 | 0.00 0.00 0.00 | 0.00 0.00 | -1.38 -1.38", "O9 | -0.88 0.35 3.36 | 0.01 0.01 0.00 | 0.00 0.00 | -1.37 -1.37", "O10 | -2.12 0.33 0.46 | -0.01 0.01 0.01 | 0.00 0.00 | -1.35 -1.35", "O11 | -1.38 2.87 -0.07 | 0.00 0.01 0.00 | 0.00 0.00 | -1.39 -1.39", "O12 | 1.48 2.54 -0.06 | 0.00 0.00 0.00 | 0.00 0.00 | -1.38 -1.38", "Hf1 | -2.56 1.42 -1.25 | 0.03 -0.01 -0.02 | 0.00 0.01 | 2.78 2.78", "Hf2 | 2.78 -3.68 -1.28 | -0.02 0.02 -0.01 | 0.00 0.01 | 2.77 2.77", "Zr1 | -0.20 1.42 -3.83 | -0.01 -0.03 0.04 | 0.00 0.02 | 2.74 2.73", "Zr2 | -2.91 -1.28 1.28 | 0.01 -0.02 -0.02 | 0.00 0.01 | 2.72 2.72"]}, "curves_in_HSE06": {"columns": "x | Q in u½Å | the cell's energy in eV above its own minimum, of La_Zr–Ta_Hf(0) | of La_Zr–Ta_Hf(-1). Brackets mark a point that the curve leaves out, as one charge's electrons are changing their state there or before it, and a dash one that wasn't obtained.", "points": ["-1.84 | -2.96 | 2.622 | –", "-1.38 | -2.22 | 1.417 | –", "-0.93 | -1.49 | 0.613 | –", "-0.46 | -0.74 | 0.147 | (0.969)", "0.00 | 0.00 | 0.000 | 0.572", "0.25 | 0.40 | 0.041 | 0.330", "0.50 | 0.80 | 0.164 | 0.149", "0.75 | 1.21 | 0.364 | 0.038", "1.00 | 1.61 | 0.640 | 0.000", "1.48 | 2.39 | 1.387 | 0.143", "1.99 | 3.20 | 2.464 | 0.603", "2.51 | 4.03 | 3.866 | 1.405", "3.04 | 4.89 | 5.660 | 2.609"]}, "host_crystal": {"primitive_cell_Å": ["0.0000 5.0511 0.0000", "-0.0077 0.0000 5.0781", "5.2654 0.0000 -0.0080"], "supercell_matrix": [[-2, 1, -1], [1, -2, -1], [-1, -2, 1]], "nearest_image_Å": 12.5, "means_over_directions_in_r²SCAN": {"optical_permittivity": 4.88, "static_permittivity": 23.6, "mean_longitudinal_optical_phonon_meV": 83}, "masses_of_one_band_and_valley_in_HSE06": {"electron": {"density_of_states": 1.8, "harmonic_mean": 1.8}, "hole": {"density_of_states": 2.5, "harmonic_mean": 1.7}}}, "run_times": ["HSE06 relaxation and search for lower electronic states in our DFT code, 3 runs (144 atoms): 31 to 42 s each on one H100.", "HSE06 in our DFT code: both charges' relaxations, the points of both curves, and the searches for lower electronic states (144 atoms): 267 s on one H100.", "HSE06 relaxation of the perfect supercell, and band edges in the primitive cell, in our DFT code (144 atoms): 24 s on one H200.", "HSE06 electron–phonon couplings with the band edges in our DFT code (144 atoms): 163 s on one H100.", "DD-r²SCAN in our DFT code: both charges' relaxations, the points of both curves, and the searches for lower electronic states (144 atoms): 317 s on one H100.", "DD-r²SCAN relaxation of the perfect supercell, and band edges in the primitive cell, in our DFT code (144 atoms): 24 s on one H200.", "HISS in our DFT code: both charges' relaxations, the points of both curves, and the searches for lower electronic states (144 atoms): 360 s on one H100.", "HISS relaxation of the perfect supercell, and band edges in the primitive cell, in our DFT code (144 atoms): 34 s on one H200.", "r²SCAN in our DFT code: both charges' relaxations, the points of both curves, and the searches for lower electronic states (144 atoms): 1,163 s on 32 vCPUs (Intel Xeon Platinum 8488C).", "r²SCAN relaxation of the perfect supercell, and band edges in the primitive cell, in our DFT code (144 atoms): 17 s on 32 vCPUs (AMD EPYC)."]}